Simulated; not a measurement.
{"formula": "Cs2Sn(NH2)6", "space_group": "P-3", "property": "electronic permittivity and Born charges", "method": {"name": "HSE06 perturbation theory, with the ions held, on the structure from r²SCAN+rVV10", "program": "dft", "known_error": "In our tests of HSE06 on 19 crystals without moments, the electronic permittivity was typically 2% from the measured one, and at worst 35% too low, but no tested crystal was molecular or hydrogen-bonded."}, "notes": ["The indices and the reflectance, at normal incidence, hold well below the gap and above the vibrations, and the polarisability is by Clausius and Mossotti's relation. A single permittivity is a mean over directions, and the single index and the reflectance follow from the mean electronic permittivity. The principal indices are listed lowest first, and the birefringence is their spread.", "Tensors have x along a and y in the plane of a and b, and a Born tensor is that of the atom at its site's listed position, with a row for each direction of the field. An element's sites are numbered in the structure's order.", "The structure's stability wasn't tested in HSE06.", "The values leave out spin–orbit coupling.", "The remaining notes are on the crystal's structure and ground state.", "The gap in r²SCAN+rVV10 is typically 20 to 30% too narrow, by our tests."], "structure": {"cell": {"a": 6.869, "c": 5.554}, "sites": [["Cs", "2d", "1/3", "2/3", 0.2402], ["Sn", "1a", 0, 0, 0], ["N", "6g", 0.1071, 0.3028, 0.7824], ["H", "6g", 0.0682, 0.2584, 0.6064], ["H", "6g", 0.1269, 0.7226, 0.7853]], "relaxed_in": "r²SCAN+rVV10", "starting_structure": "a calculated one from the Materials Project"}, "values": {"electronic_permittivity": 2.98, "refractive_index": 1.73, "principal_refractive_indices": [1.692, 1.743, 1.743], "birefringence": 0.051, "reflectance_below_the_gap": 0.071, "electronic_polarisability_Å3_per_formula_unit": 21.5, "electronic_permittivity_tensor": [[3.04, 0, 0], [0, 3.04, 0], [0, 0, 2.86]], "born_charges_e": [{"site": "Cs", "mean": 1.34, "tensor": [[1.41, -0.02, 0], [0.02, 1.41, 0], [0, 0, 1.19]]}, {"site": "Sn", "mean": 3.71, "tensor": [[3.66, -0.11, 0], [0.11, 3.66, 0], [0, 0, 3.83]]}, {"site": "N", "mean": -1.35, "tensor": [[-1.26, 0.24, -0.1], [0.18, -1.64, 0.19], [-0.08, 0.16, -1.16]]}, {"site": "H1", "mean": 0.13, "tensor": [[0.26, -0.04, 0.03], [-0.03, 0.19, -0.02], [0.05, 0.01, -0.05]]}, {"site": "H2", "mean": 0.16, "tensor": [[0.29, -0.02, 0.05], [-0.02, 0, -0.1], [0.05, -0.04, 0.18]]}]}, "ground_state": {"method": "r²SCAN+rVV10", "program": "dft", "energy_above_hull_meV_per_atom": 0, "magnetic_order": "none"}, "run_times": {"this_property": ["HSE06 single point (21 atoms, 12 k-points): 6 s on 16 vCPUs (AMD EPYC).", "HSE06 DFPT permittivity and Born charges with their ground state (21 atoms, 12 k-points, further k-points of its own for the field's response): 24 s on 16 vCPUs (AMD EPYC).", "Together these used 8.0 vCPU-minutes."]}}